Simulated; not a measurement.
{"material": "amorphous Si₅₂Al₄₈ oxide", "nominal_atomic_percent": {"Al": 17.39, "O": 63.77, "Si": 18.84}, "how_its_cells_were_made": "The learned potential PET-MAD-S 1.6 cooled 6 melts of about 101 atoms (starting temperature 3700 to 4500 K) at 81 to 99 K/ps, with its pressure corrected to DFT's, to 45% of their starting temperature, and then to 300 K in a few ps. VASP, in r²SCAN+rVV10 without spin, then relaxed each glass's atoms and volume at 0 K. Springs kept the hot anions from pairing. So fast a quench leaves more disorder than a real glass has, and the composition may really crystallise or unmix.", "cell": "Number 5 of 6. One cell's values scatter about the glass's.", "atoms_in_the_cell": {"Al": 18, "O": 65, "Si": 19}, "structure": {"method": "A learned potential's quench, last relaxed in r²SCAN+rVV10 by our DFT code.", "cubic_cell_side_angstrom": 10.826, "positions_angstrom": {"Al": [[7.01, 4.79, 10.76], [7.14, 3.07, 3.79], [1.78, 8.75, 0.92], [5.48, 5.81, 8.74], [0.46, 9.2, 3.33], [10.04, 3.92, 3.37], [4.43, 4.82, 3.95], [2.15, 2.12, 8.0], [8.06, 10.49, 10.4], [5.19, 2.93, 9.06], [8.65, 0.6, 2.68], [2.42, 6.25, 7.16], [2.99, 4.66, 9.7], [8.01, 0.3, 5.24], [4.43, 8.15, 7.78], [4.68, 0.22, 0.3], [1.46, 6.27, 2.92], [2.58, 8.49, 4.98]], "O": [[0.02, 9.27, 7.47], [10.39, 0.03, 2.82], [5.81, 4.25, 7.76], [9.71, 6.94, 10.16], [3.61, 5.76, 8.38], [1.1, 1.09, 8.93], [7.45, 8.21, 5.54], [0.71, 1.18, 0.68], [2.58, 9.22, 8.39], [0.61, 8.82, 10.13], [7.98, 9.95, 3.7], [10.32, 2.9, 9.85], [7.69, 3.21, 10.79], [5.58, 1.75, 10.75], [6.74, 0.02, 6.28], [2.97, 0.83, 7.2], [2.06, 2.71, 5.55], [4.85, 9.91, 7.8], [1.19, 7.07, 8.11], [4.9, 7.57, 9.47], [5.39, 4.51, 10.06], [3.84, 9.09, 3.97], [5.67, 1.6, 8.08], [10.45, 3.65, 5.05], [8.57, 7.27, 7.65], [6.36, 3.22, 5.29], [3.2, 0.69, 4.26], [3.81, 3.25, 3.65], [1.27, 4.82, 9.59], [5.77, 9.61, 0.2], [1.2, 9.76, 5.13], [0.01, 8.4, 1.62], [9.83, 2.39, 2.39], [3.26, 5.82, 3.04], [9.67, 5.0, 8.42], [3.63, 0.43, 9.77], [2.09, 7.03, 1.36], [4.6, 5.16, 5.64], [6.43, 2.74, 2.26], [9.56, 0.39, 9.94], [3.32, 4.92, 0.55], [7.28, 5.55, 6.02], [0.26, 5.12, 2.76], [5.86, 7.14, 7.36], [7.74, 0.74, 1.12], [7.35, 5.88, 9.38], [1.39, 7.67, 3.93], [8.13, 7.16, 3.28], [7.53, 5.75, 1.23], [9.92, 8.65, 4.68], [9.6, 0.1, 5.88], [1.48, 2.11, 3.05], [1.6, 5.29, 5.97], [1.94, 9.86, 2.39], [8.04, 1.57, 4.04], [0.76, 3.34, 7.54], [3.31, 9.01, 0.19], [4.27, 0.21, 1.96], [3.37, 3.1, 8.9], [8.32, 4.44, 3.42], [7.21, 10.41, 8.9], [5.97, 5.36, 3.31], [8.66, 9.06, 0.34], [3.26, 7.69, 6.42], [4.81, 7.13, 1.19]], "Si": [[7.31, 7.04, 6.63], [8.86, 6.3, 8.92], [6.24, 0.15, 7.78], [10.8, 1.35, 10.03], [1.06, 8.59, 8.51], [10.6, 9.71, 5.93], [8.32, 8.44, 4.21], [0.93, 3.83, 5.92], [3.51, 6.19, 1.44], [7.44, 5.73, 2.81], [0.32, 1.43, 2.2], [3.41, 10.66, 8.34], [0.06, 4.07, 8.93], [2.71, 2.21, 4.12], [10.02, 8.29, 0.18], [3.41, 10.39, 3.11], [5.99, 4.5, 6.17], [4.78, 8.34, 0.08], [6.86, 2.17, 0.85]]}}, "density": {"method": "The volume that VASP's r²SCAN+rVV10 gave after the learned potential's quench.", "known_error": "It was 4% from the measured density (root mean square) in 45 oxide glasses and dense films.", "g_per_cm3": 2.69}, "thermal_conductivity": {"method": "Calculated by the harmonic theory of Allen and Feldman, in r²SCAN+rVV10 without spin, by our plane-wave PAW DFT code. That relaxed the cell's atoms again at its volume, to 0.003 eV/Å, and found its force constants by perturbation theory, at 500 eV and Γ. They were interpolated to 4×4×4 wavevectors, with the long-ranged forces of the Born charges. A mode's diffusivity sums its couplings to the others by the heat flux, and we gave that sum's delta function a Gaussian's standard deviation of 1.5 meV, which is four spacings of the lower half of the modes. The modes have Bose–Einstein statistics, and the structure is frozen at every temperature. Anharmonicity, the long free paths of sound waves, any electrons' heat and a film's interfaces are left out.", "known_error": "It usually reads low, and it failed its check on films. For about 55 bulk oxide glasses at room temperature, it gave a median 0.8 of the measured value, and 0.65 to 1.1 for eight in ten. About a quarter of those were measured as diffusivities, which we multiplied by our own heat capacities. For 19 oxide and nitride films the median was 0.8 too, but that range was 0.5 to 1.6, and it predicted the changes between one laboratory's films no better than assuming none. In–Zn and In–Ga–Zn oxides read 0.45 to 0.75, and no oxide of Hf or Zr could be checked. Other temperatures are nearly unchecked, and the cold values can be much lower still, as Si₃N₄'s was at 100 K.", "at_300_k_w_per_m_k": 1.04, "along_x_y_and_z_at_300_k_w_per_m_k": [1.0, 1.07, 1.06], "by_temperature_w_per_m_k": {"100 K": 0.464, "150 K": 0.679, "200 K": 0.837, "250 K": 0.954, "300 K": 1.04, "400 K": 1.16, "500 K": 1.23, "600 K": 1.27}}, "dielectric_response": {"method": "Perturbation theory in r²SCAN+rVV10 by our DFT code, on a shifted 2×2×2 mesh, with the ions' part from the harmonic modes at Γ. One soft mode can dominate that part in a cell.", "known_error": "These weren't themselves checked against measurements. In 356 oxide cells both constants were a median 2% above those of a method in VASP, whose static constant erred by about 25% against measured oxides. That one was 1.6 to 1.8 times too high for five of nine films with much La or Zr, and only 0.4 to 0.6 of the four highest measured constants, those of Nb₂O₅, SrTa₂O₆, LaLuO₃ and a bismuth borate.", "electronic_dielectric_constant": 2.47, "static_dielectric_constant": 6.55, "mean_born_charges_e": {"Al": 2.77, "O": -1.69, "Si": 3.16}}, "run_times": ["r²SCAN+rVV10 relaxation, perturbation theory with a field and Allen–Feldman sums in our DFT code (102 atoms): 415 s on 16 vCPUs (AMD EPYC)."]}